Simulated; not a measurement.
{"formula": "Ti3PtO", "space_group": "I4/mcm", "property": "plasma frequency and Fermi velocity", "method": {"name": "r²SCAN", "program": "The DFT code and BoltzTraP2 26.3.1", "known_error": "In our tests on 28 metals, its plasma frequencies missed the measured ones by 13% in the median and were mostly too high, most of all in the magnets Fe and FeSn, at 1.7 and 2.6 times the measured."}, "notes": ["BoltzTraP2 interpolated the bands from 2393 irreducible k-points. The sums over the Fermi surface are at 300 K, without spin–orbit coupling. The plasma frequency is Drude's, unscreened. All electrons are taken to have one mean free path λ, which isn't calculated. Correlations that make electrons heavier are left out.", "These are the figures of the magnetic order that is given, and can change much with that order."], "caution": "The crystal's structure or ground state is in some doubt; see the notes after the results.", "structure": {"cell": {"a": 5.682, "c": 8.415}, "sites": [["Ti", "4a", 0, 0, 0.25], ["Ti", "8h", 0.2077, 0.7077, 0], ["Pt", "4b", 0, 0.5, 0.25], ["O", "4c", 0, 0, 0]], "relaxed_in": "r²SCAN", "starting_structure": "a calculated one, made by putting other elements into a structure from the Materials Project or the Crystallography Open Database and relaxing it with the learned potential PET-OMat"}, "values": {"plasma_frequency_eV": 3.05, "rms_fermi_velocity_1e5_m_per_s": 2.64, "resistivity_times_mean_free_path_1e-16_ohm_m2": 15.4, "lowest_plasma_frequency_eV": 2.56, "highest_plasma_frequency_eV": 3.85, "resistivity_times_mean_free_path_along_best_axis_1e-16_ohm_m2": 10.5, "resistivity_times_mean_free_path_along_worst_axis_1e-16_ohm_m2": 20.1, "spin_polarisation_of_current_percent": 1}, "ground_state": {"method": "r²SCAN", "program": "dft", "energy_above_hull_meV_per_atom": 0, "magnetic_order": "ferromagnetic"}, "notes_on_the_results": {"notes": ["The plasma frequency is 2.56 eV in the ab plane and 3.85 along c, with a root mean square of 3.05.", "The resistivity times λ is 20.1 × 10⁻¹⁶ Ω m² in the ab plane and 10.5 along c, with a harmonic mean of 15.4.", "The mean plasma frequency is 2.17 eV for the majority spin and 2.15 eV for the minority spin, which add in squares. In these sums the two spins have 0.48 and 0.21 states per eV and atom, with root-mean-square velocities of 2.25 and 3.36 × 10⁵ m/s. With one relaxation time, the current's spin polarisation is 1%, in favour of the majority spin.", "The remaining notes are on the crystal's structure and ground state.", "DFT often gives a metal weak moments that the real one lacks, so this one's may not be real."]}, "run_times": {"this_property": ["r²SCAN single point with band energies, 12 runs (10 atoms, 720 k-points, spin-polarised): from 16 s (bands at 59 k-points) to 38 s (bands at 798 k-points) on 16 vCPUs (AMD EPYC), summing to 5.7 min.", "BoltzTraP2, band interpolation and Boltzmann transport, 5 runs (10 atoms, 17 bands): from 7 s (59 irreducible k-points) to 47 s (2,393 irreducible k-points) on 4 vCPUs (AMD EPYC), summing to 86 s.", "Together these used 97 vCPU-minutes."]}}